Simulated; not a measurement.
{"formula": "LaPdPt2Ga2", "space_group": "P-3m1", "property": "electric field gradients and quadrupole couplings", "method": {"name": "r²SCAN", "program": "our DFT code", "known_error": "These runs use's own PAW data, which differ from the ground state's."}, "notes": ["The gradients are for atoms at rest. Vzz is the tensor's principal value of largest size. A coupling is the size of eQVzz/h, for the isotope's tabulated quadrupole moment Q (Stone, IAEA, INDC(NDS)-0833, 2021).", "Spin–orbit coupling is left out, which can move the gradients at and beside Pt. In our tests it moved some heavy elements' by next to nothing, and Bi's in Bi₂Se₃ by over half.", "We haven't compared a gradient at Pt with measurement, so the known error doesn't cover it."], "caution": "Some of these results are doubtful; see the notes after them.", "values": {"sites": {"La": {"Vzz_1e21_V_per_m2": -10.3, "asymmetry": 0.0, "isotope": "139La", "quadrupole_coupling_size_MHz": 51.5, "highest_NQR_line_MHz": 11.0}, "Pd": {"Vzz_1e21_V_per_m2": 1.02, "asymmetry": 0.0, "isotope": "105Pd", "quadrupole_coupling_size_MHz": 16.3, "highest_NQR_line_MHz": 4.89}, "Pt": {"Vzz_1e21_V_per_m2": 15.4, "asymmetry": 0.0, "Vzz_axis": "along c (towards a neighbouring Ga)"}, "Ga": {"Vzz_1e21_V_per_m2": 8.44, "asymmetry": 0.0, "isotope": "69Ga", "quadrupole_coupling_size_MHz": 34.9, "highest_NQR_line_MHz": 17.5}}}, "structure": {"cell": {"a": 4.344, "c": 6.888}, "sites": [["La", "1a", 0, 0, 0], ["Pd", "1b", 0, 0, 0.5], ["Pt", "2d", "1/3", "2/3", 0.2875], ["Ga", "2d", "1/3", "2/3", 0.6683]], "relaxed_in": "r²SCAN", "starting_structure": "a calculated one from the Alexandria database"}, "ground_state": {"method": "r²SCAN", "program": "our DFT code", "energy_above_hull_meV_per_atom": 0, "magnetic_order": "none"}, "notes_on_the_results": {"notes": ["By Löwdin's projections in our DFT code, Pt's d orbitals hold 8.99 electrons, and dxy + dx²−y² − (dxz + dyz)/2 − dz² is −0.06, with z along the axis of Vzz. These counts move charge from anions to cations, so they compare only between sites with like neighbours, and to about 0.03 electron. A positive imbalance makes Vzz more positive, but uneven p orbitals, which aren't counted, often outweigh it.", "The gradient at Pd and Pt is what is left of large parts that cancel. In our repeats of gradients over 0.3 × 10²¹ V/m² that passed our other checks, our DFT code's and VASP's sizes differed by over a quarter at 3 of 36 sites of Pd.", "At La, Pd and Ga, a coarser mesh of k-points may change the gradient by up to a quarter, or by 0.04 × 10²¹ V/m² where it is small."]}, "run_times": {"this_property": ["Our DFT code, r²SCAN single point with electric field gradients (6 atoms, 3,600 k-points): 70 s on 4 vCPUs (Intel Xeon).", "Our DFT code, r²SCAN single point with electric field gradients on a coarser k-mesh as a check (6 atoms, 2,250 k-points): 1.7 min on 4 vCPUs (Intel Xeon).", "Our DFT code, r²SCAN single point (6 atoms, 972 k-points): 21 s on 4 vCPUs (AMD EPYC).", "Together these used 13 vCPU-minutes."]}}